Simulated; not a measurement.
{"formula": "CH4CsN3", "space_group": "Pnma", "property": "infrared spectrum", "method": {"name": "r²SCAN+rVV10, from the harmonic vibrations at Γ and the Born charges, with the response to a field in r²SCAN", "program": "dft", "known_error": "In our tests of r²SCAN on 200 measured infrared and Raman lines of 41 crystals, half of the frequencies were within 1.6% and nine in ten within 7%, soft ones worst, but no intensity was compared with a measurement."}, "notes": ["By symmetry, the optical modes are 15Ag + 12B1g + 15B2g + 12B3g, seen in Raman spectra alone; 14B1u + 11B2u + 14B3u, seen in infrared spectra alone; and 12Au, seen in neither.", "Only a few kinds of bond are examined in naming a mode's motion, so it may also stretch others.", "The lines are at their harmonic, transverse frequencies. Stability away from Γ wasn't calculated. Intensities are areas, averaged over directions and for a mole of the formula as it's written. A relative one has the largest as 100, and is null where symmetry forbids the line. Brackets give the direction of the field that is absorbed. Only the main shares of the kinetic energy are given.", "Harmonic stretches of bonds to H lie several per cent above the real ones.", "The remaining notes are on the crystal's structure and ground state.", "The gap in r²SCAN+rVV10 is typically 20 to 30% too narrow, by our tests."], "caution": "Some of these results are doubtful; see the notes after them.", "structure": {"cell": {"a": 7.042, "b": 7.17, "c": 7.748}, "sites": [["Cs", "4c", 0.0167, 0.25, 0.0787], ["C", "4c", 0.1225, 0.25, 0.6307], ["N", "4c", -0.0128, 0.25, 0.5026], ["N", "8d", 0.1805, 0.0813, 0.6834], ["H", "8d", 0.0598, 0.6277, 0.5501], ["H", "8d", 0.2162, 0.5997, 0.2742]], "relaxed_in": "r²SCAN+rVV10", "starting_structure": "a calculated one from the Materials Project"}, "values": {"infrared_active_lines": 39, "strongest_line_cm-1": 3353, "its_intensity_km_per_mol": 1450, "total_intensity_km_per_mol": 5421, "highest_polar_longitudinal_frequency_cm-1": 3444, "lines": [{"frequency_cm-1": 43, "symmetry": "B1u (∥ c)", "relative_intensity": 2, "raman_active": false, "kinetic_energy": "N 70%, Cs 24%"}, {"frequency_cm-1": 44, "symmetry": "Au", "relative_intensity": null, "raman_active": false, "kinetic_energy": "Cs 98%"}, {"frequency_cm-1": 45, "symmetry": "B3u (∥ a)", "relative_intensity": 3, "raman_active": false, "kinetic_energy": "N 74%, Cs 16%"}, {"frequency_cm-1": 49, "symmetry": "Ag", "relative_intensity": null, "raman_active": true, "kinetic_energy": "Cs 89%"}, {"frequency_cm-1": 57, "symmetry": "B2g", "relative_intensity": null, "raman_active": true, "kinetic_energy": "Cs 63%, N 34%"}, {"frequency_cm-1": 64, "symmetry": "B2g", "relative_intensity": null, "raman_active": true, "kinetic_energy": "Cs 97%"}, {"frequency_cm-1": 70, "symmetry": "Ag", "relative_intensity": null, "raman_active": true, "kinetic_energy": "Cs 98%"}, {"frequency_cm-1": 72, "symmetry": "B3u (∥ a)", "relative_intensity": 0, "raman_active": false, "kinetic_energy": "Cs 94%"}, {"frequency_cm-1": 73, "symmetry": "B1u (∥ c)", "relative_intensity": 0, "raman_active": false, "kinetic_energy": "Cs 80%, N 18%"}, {"frequency_cm-1": 74, "symmetry": "Au", "relative_intensity": null, "raman_active": false, "kinetic_energy": "N 72%, C 20%", "motion": "shifts CH₄N₃ groups"}, {"frequency_cm-1": 75, "symmetry": "Ag", "relative_intensity": null, "raman_active": true, "kinetic_energy": "N 82%"}, {"frequency_cm-1": 78, "symmetry": "B2g", "relative_intensity": null, "raman_active": true, "kinetic_energy": "N 58%, Cs 38%"}, {"frequency_cm-1": 83, "symmetry": "B3g", "relative_intensity": null, "raman_active": true, "kinetic_energy": "Cs 99%"}, {"frequency_cm-1": 83, "symmetry": "B1g", "relative_intensity": null, "raman_active": true, "kinetic_energy": "Cs 96%"}, {"frequency_cm-1": 85, "symmetry": "B2u (∥ b)", "relative_intensity": 2, "raman_active": false, "kinetic_energy": "N 51%, Cs 30%", "motion": "shifts CH₄N₃ groups"}, {"frequency_cm-1": 115, "symmetry": "B1u (∥ c)", "relative_intensity": 0, "raman_active": false, "kinetic_energy": "N 63%, Cs 17%", "motion": "shifts CH₄N₃ groups"}, {"frequency_cm-1": 131, "symmetry": "B3u (∥ a)", "relative_intensity": 0, "raman_active": false, "kinetic_energy": "N 76%", "motion": "shifts CH₄N₃ groups"}, {"frequency_cm-1": 134, "symmetry": "B2u (∥ b)", "relative_intensity": 0, "raman_active": false, "kinetic_energy": "N 95%", "motion": "turns CH₄N₃ groups"}, {"frequency_cm-1": 147, "symmetry": "Au", "relative_intensity": null, "raman_active": false, "kinetic_energy": "N 94%", "motion": "turns CH₄N₃ groups"}, {"frequency_cm-1": 150, "symmetry": "B1g", "relative_intensity": null, "raman_active": true, "kinetic_energy": "N 98%", "motion": "turns CH₄N₃ groups"}, {"frequency_cm-1": 150, "symmetry": "B3u (∥ a)", "relative_intensity": 3, "raman_active": false, "kinetic_energy": "N 67%, C 15%", "motion": "shifts CH₄N₃ groups"}, {"frequency_cm-1": 157, "symmetry": "B2g", "relative_intensity": null, "raman_active": true, "kinetic_energy": "N 71%, C 20%", "motion": "shifts CH₄N₃ groups"}, {"frequency_cm-1": 158, "symmetry": "Ag", "relative_intensity": null, "raman_active": true, "kinetic_energy": "N 78%"}, {"frequency_cm-1": 162, "symmetry": "B1u (∥ c)", "relative_intensity": 2, "raman_active": false, "kinetic_energy": "N 69%, C 16%", "motion": "shifts CH₄N₃ groups"}, {"frequency_cm-1": 162, "symmetry": "B3g", "relative_intensity": null, "raman_active": true, "kinetic_energy": "N 94%", "motion": "turns CH₄N₃ groups"}, {"frequency_cm-1": 169, "symmetry": "Ag", "relative_intensity": null, "raman_active": true, "kinetic_energy": "N 72%, C 20%", "motion": "shifts CH₄N₃ groups"}, {"frequency_cm-1": 173, "symmetry": "B1g", "relative_intensity": null, "raman_active": true, "kinetic_energy": "N 75%", "motion": "shifts CH₄N₃ groups"}, {"frequency_cm-1": 178, "symmetry": "B2g", "relative_intensity": null, "raman_active": true, "kinetic_energy": "N 74%, C 15%", "motion": "shifts CH₄N₃ groups"}, {"frequency_cm-1": 180, "symmetry": "B3g", "relative_intensity": null, "raman_active": true, "kinetic_energy": "N 74%, C 19%", "motion": "shifts CH₄N₃ groups"}, {"frequency_cm-1": 195, "symmetry": "B3g", "relative_intensity": null, "raman_active": true, "kinetic_energy": "N 87%", "motion": "turns CH₄N₃ groups"}, {"frequency_cm-1": 195, "symmetry": "B1g", "relative_intensity": null, "raman_active": true, "kinetic_energy": "N 83%", "motion": "turns CH₄N₃ groups"}, {"frequency_cm-1": 225, "symmetry": "B2u (∥ b)", "relative_intensity": 3, "raman_active": false, "kinetic_energy": "N 86%", "motion": "turns CH₄N₃ groups"}, {"frequency_cm-1": 227, "symmetry": "Au", "relative_intensity": null, "raman_active": false, "kinetic_energy": "N 86%", "motion": "turns CH₄N₃ groups"}, {"frequency_cm-1": 570, "symmetry": "Ag", "relative_intensity": null, "raman_active": true, "kinetic_energy": "H 79%", "motion": "bends CH₄N₃ groups"}, {"frequency_cm-1": 586, "symmetry": "B2g", "relative_intensity": null, "raman_active": true, "kinetic_energy": "N 52%, H 40%", "motion": "bends CH₄N₃ groups"}, {"frequency_cm-1": 600, "symmetry": "B3g", "relative_intensity": null, "raman_active": true, "kinetic_energy": "N 70%, H 22%", "motion": "bends CH₄N₃ groups"}, {"frequency_cm-1": 602, "symmetry": "Au", "relative_intensity": null, "raman_active": false, "kinetic_energy": "N 66%, H 24%", "motion": "bends CH₄N₃ groups"}, {"frequency_cm-1": 602, "symmetry": "B1g", "relative_intensity": null, "raman_active": true, "kinetic_energy": "N 71%, H 22%", "motion": "bends CH₄N₃ groups"}, {"frequency_cm-1": 604, "symmetry": "Ag", "relative_intensity": null, "raman_active": true, "kinetic_energy": "N 61%, H 33%", "motion": "bends CH₄N₃ groups"}, {"frequency_cm-1": 606, "symmetry": "B1u (∥ c)", "relative_intensity": 4, "raman_active": false, "kinetic_energy": "N 67%, H 24%", "motion": "bends CH₄N₃ groups"}, {"frequency_cm-1": 606, "symmetry": "B2u (∥ b)", "relative_intensity": 1, "raman_active": false, "kinetic_energy": "N 67%, H 24%", "motion": "bends CH₄N₃ groups"}, {"frequency_cm-1": 606, "symmetry": "B3u (∥ a)", "relative_intensity": 3, "raman_active": false, "kinetic_energy": "N 68%, H 24%", "motion": "bends CH₄N₃ groups"}, {"frequency_cm-1": 627, "symmetry": "B2g", "relative_intensity": null, "raman_active": true, "kinetic_energy": "H 68%, N 22%", "motion": "bends CH₄N₃ groups"}, {"frequency_cm-1": 652, "symmetry": "B3u (∥ a)", "relative_intensity": 11, "raman_active": false, "kinetic_energy": "H 87%", "motion": "bends CH₄N₃ groups"}, {"frequency_cm-1": 655, "symmetry": "Au", "relative_intensity": null, "raman_active": false, "kinetic_energy": "H 94%", "motion": "bends CH₄N₃ groups"}, {"frequency_cm-1": 661, "symmetry": "B3g", "relative_intensity": null, "raman_active": true, "kinetic_energy": "H 97%", "motion": "bends CH₄N₃ groups"}, {"frequency_cm-1": 669, "symmetry": "B1u (∥ c)", "relative_intensity": 12, "raman_active": false, "kinetic_energy": "H 82%", "motion": "bends CH₄N₃ groups"}, {"frequency_cm-1": 685, "symmetry": "B2u (∥ b)", "relative_intensity": 0, "raman_active": false, "kinetic_energy": "H 96%", "motion": "bends CH₄N₃ groups"}, {"frequency_cm-1": 703, "symmetry": "B1g", "relative_intensity": null, "raman_active": true, "kinetic_energy": "H 99%", "motion": "bends CH₄N₃ groups"}, {"frequency_cm-1": 771, "symmetry": "B1u (∥ c)", "relative_intensity": 3, "raman_active": false, "kinetic_energy": "C 48%, H 47%", "motion": "bends CH₄N₃ groups"}, {"frequency_cm-1": 773, "symmetry": "Ag", "relative_intensity": null, "raman_active": true, "kinetic_energy": "C 64%, N 22%", "motion": "bends CH₄N₃ groups"}, {"frequency_cm-1": 778, "symmetry": "B3u (∥ a)", "relative_intensity": 2, "raman_active": false, "kinetic_energy": "C 58%, H 22%, N 21%", "motion": "bends CH₄N₃ groups"}, {"frequency_cm-1": 779, "symmetry": "B2g", "relative_intensity": null, "raman_active": true, "kinetic_energy": "C 57%, H 37%", "motion": "bends CH₄N₃ groups"}, {"frequency_cm-1": 813, "symmetry": "B3u (∥ a)", "relative_intensity": 11, "raman_active": false, "kinetic_energy": "H 81%, C 17%", "motion": "bends CH₄N₃ groups"}, {"frequency_cm-1": 813, "symmetry": "B1u (∥ c)", "relative_intensity": 3, "raman_active": false, "kinetic_energy": "H 58%, C 25%, N 17%", "motion": "bends CH₄N₃ groups"}, {"frequency_cm-1": 817, "symmetry": "B2g", "relative_intensity": null, "raman_active": true, "kinetic_energy": "H 65%, N 21%", "motion": "bends CH₄N₃ groups"}, {"frequency_cm-1": 844, "symmetry": "Ag", "relative_intensity": null, "raman_active": true, "kinetic_energy": "H 87%", "motion": "bends CH₄N₃ groups"}, {"frequency_cm-1": 844, "symmetry": "B1g", "relative_intensity": null, "raman_active": true, "kinetic_energy": "H 100%", "motion": "bends CH₄N₃ groups"}, {"frequency_cm-1": 873, "symmetry": "B3g", "relative_intensity": null, "raman_active": true, "kinetic_energy": "H 99%", "motion": "bends CH₄N₃ groups"}, {"frequency_cm-1": 919, "symmetry": "B2u (∥ b)", "relative_intensity": 0, "raman_active": false, "kinetic_energy": "H 100%", "motion": "bends CH₄N₃ groups"}, {"frequency_cm-1": 940, "symmetry": "Au", "relative_intensity": null, "raman_active": false, "kinetic_energy": "H 100%", "motion": "bends CH₄N₃ groups"}, {"frequency_cm-1": 986, "symmetry": "B1u (∥ c)", "relative_intensity": 0, "raman_active": false, "kinetic_energy": "N 85%", "motion": "stretches C–N symmetrically"}, {"frequency_cm-1": 986, "symmetry": "B3u (∥ a)", "relative_intensity": 0, "raman_active": false, "kinetic_energy": "N 86%", "motion": "stretches C–N symmetrically"}, {"frequency_cm-1": 993, "symmetry": "Ag", "relative_intensity": null, "raman_active": true, "kinetic_energy": "N 85%", "motion": "stretches C–N symmetrically"}, {"frequency_cm-1": 994, "symmetry": "B2g", "relative_intensity": null, "raman_active": true, "kinetic_energy": "N 86%", "motion": "stretches C–N symmetrically"}, {"frequency_cm-1": 1116, "symmetry": "Au", "relative_intensity": null, "raman_active": false, "kinetic_energy": "H 72%, N 24%", "motion": "bends CH₄N₃ groups"}, {"frequency_cm-1": 1117, "symmetry": "B2u (∥ b)", "relative_intensity": 23, "raman_active": false, "kinetic_energy": "H 72%, N 24%", "motion": "bends CH₄N₃ groups"}, {"frequency_cm-1": 1171, "symmetry": "B1g", "relative_intensity": null, "raman_active": true, "kinetic_energy": "H 82%, N 18%", "motion": "bends CH₄N₃ groups"}, {"frequency_cm-1": 1172, "symmetry": "B3g", "relative_intensity": null, "raman_active": true, "kinetic_energy": "H 79%, N 20%", "motion": "bends CH₄N₃ groups"}, {"frequency_cm-1": 1203, "symmetry": "B1u (∥ c)", "relative_intensity": 13, "raman_active": false, "kinetic_energy": "N 43%, H 39%, C 18%", "motion": "stretches C–N antisymmetrically"}, {"frequency_cm-1": 1220, "symmetry": "B2g", "relative_intensity": null, "raman_active": true, "kinetic_energy": "N 41%, H 40%, C 19%", "motion": "stretches C–N antisymmetrically"}, {"frequency_cm-1": 1221, "symmetry": "Ag", "relative_intensity": null, "raman_active": true, "kinetic_energy": "H 42%, N 40%, C 18%"}, {"frequency_cm-1": 1229, "symmetry": "B2u (∥ b)", "relative_intensity": 0, "raman_active": false, "kinetic_energy": "H 90%", "motion": "bends CH₄N₃ groups"}, {"frequency_cm-1": 1230, "symmetry": "B1g", "relative_intensity": null, "raman_active": true, "kinetic_energy": "H 85%", "motion": "bends CH₄N₃ groups"}, {"frequency_cm-1": 1232, "symmetry": "B3u (∥ a)", "relative_intensity": 14, "raman_active": false, "kinetic_energy": "H 43%, N 40%, C 17%"}, {"frequency_cm-1": 1234, "symmetry": "Au", "relative_intensity": null, "raman_active": false, "kinetic_energy": "H 90%", "motion": "bends CH₄N₃ groups"}, {"frequency_cm-1": 1243, "symmetry": "B3g", "relative_intensity": null, "raman_active": true, "kinetic_energy": "H 88%", "motion": "bends CH₄N₃ groups"}, {"frequency_cm-1": 1473, "symmetry": "B3g", "relative_intensity": null, "raman_active": true, "kinetic_energy": "C 65%, N 25%", "motion": "stretches C–N antisymmetrically"}, {"frequency_cm-1": 1492, "symmetry": "Ag", "relative_intensity": null, "raman_active": true, "kinetic_energy": "C 51%, H 36%"}, {"frequency_cm-1": 1494, "symmetry": "B3u (∥ a)", "relative_intensity": 7, "raman_active": false, "kinetic_energy": "C 47%, H 45%", "motion": "bends CH₄N₃ groups"}, {"frequency_cm-1": 1509, "symmetry": "B2g", "relative_intensity": null, "raman_active": true, "kinetic_energy": "C 50%, H 38%"}, {"frequency_cm-1": 1513, "symmetry": "B1g", "relative_intensity": null, "raman_active": true, "kinetic_energy": "C 65%, N 25%", "motion": "stretches C–N antisymmetrically"}, {"frequency_cm-1": 1518, "symmetry": "Au", "relative_intensity": null, "raman_active": false, "kinetic_energy": "C 63%, N 25%", "motion": "stretches C–N antisymmetrically"}, {"frequency_cm-1": 1525, "symmetry": "B1u (∥ c)", "relative_intensity": 3, "raman_active": false, "kinetic_energy": "H 50%, C 43%", "motion": "bends CH₄N₃ groups"}, {"frequency_cm-1": 1532, "symmetry": "B2u (∥ b)", "relative_intensity": 59, "raman_active": false, "kinetic_energy": "C 63%, N 25%", "motion": "stretches C–N antisymmetrically"}, {"frequency_cm-1": 1694, "symmetry": "B3u (∥ a)", "relative_intensity": 9, "raman_active": false, "kinetic_energy": "H 80%", "motion": "bends CH₄N₃ groups"}, {"frequency_cm-1": 1694, "symmetry": "B1u (∥ c)", "relative_intensity": 11, "raman_active": false, "kinetic_energy": "H 78%", "motion": "bends CH₄N₃ groups"}, {"frequency_cm-1": 1740, "symmetry": "B2g", "relative_intensity": null, "raman_active": true, "kinetic_energy": "H 89%", "motion": "bends CH₄N₃ groups"}, {"frequency_cm-1": 1740, "symmetry": "Ag", "relative_intensity": null, "raman_active": true, "kinetic_energy": "H 90%", "motion": "bends CH₄N₃ groups"}, {"frequency_cm-1": 3225, "symmetry": "Ag", "relative_intensity": null, "raman_active": true, "kinetic_energy": "H 96%", "motion": "stretches N–H symmetrically"}, {"frequency_cm-1": 3228, "symmetry": "B2g", "relative_intensity": null, "raman_active": true, "kinetic_energy": "H 96%", "motion": "stretches N–H symmetrically"}, {"frequency_cm-1": 3252, "symmetry": "B1u (∥ c)", "relative_intensity": 38, "raman_active": false, "kinetic_energy": "H 96%", "motion": "stretches N–H symmetrically"}, {"frequency_cm-1": 3269, "symmetry": "B3u (∥ a)", "relative_intensity": 23, "raman_active": false, "kinetic_energy": "H 96%", "motion": "stretches N–H symmetrically"}, {"frequency_cm-1": 3352, "symmetry": "Au", "relative_intensity": null, "raman_active": false, "kinetic_energy": "H 89%", "motion": "stretches N–H antisymmetrically"}, {"frequency_cm-1": 3353, "symmetry": "B3g", "relative_intensity": null, "raman_active": true, "kinetic_energy": "H 89%", "motion": "stretches N–H antisymmetrically"}, {"frequency_cm-1": 3353, "symmetry": "B2u (∥ b)", "relative_intensity": 100, "raman_active": false, "kinetic_energy": "H 89%", "motion": "stretches N–H antisymmetrically"}, {"frequency_cm-1": 3354, "symmetry": "B1g", "relative_intensity": null, "raman_active": true, "kinetic_energy": "H 89%", "motion": "stretches N–H antisymmetrically"}, {"frequency_cm-1": 3432, "symmetry": "Au", "relative_intensity": null, "raman_active": false, "kinetic_energy": "H 93%", "motion": "stretches N–H"}, {"frequency_cm-1": 3432, "symmetry": "B3g", "relative_intensity": null, "raman_active": true, "kinetic_energy": "H 93%", "motion": "stretches N–H"}, {"frequency_cm-1": 3432, "symmetry": "B2u (∥ b)", "relative_intensity": 0, "raman_active": false, "kinetic_energy": "H 93%", "motion": "stretches N–H"}, {"frequency_cm-1": 3433, "symmetry": "B1g", "relative_intensity": null, "raman_active": true, "kinetic_energy": "H 93%", "motion": "stretches N–H"}, {"frequency_cm-1": 3441, "symmetry": "B3u (∥ a)", "relative_intensity": 4, "raman_active": false, "kinetic_energy": "H 94%", "motion": "stretches N–H"}, {"frequency_cm-1": 3441, "symmetry": "Ag", "relative_intensity": null, "raman_active": true, "kinetic_energy": "H 94%", "motion": "stretches N–H"}, {"frequency_cm-1": 3443, "symmetry": "B2g", "relative_intensity": null, "raman_active": true, "kinetic_energy": "H 94%", "motion": "stretches N–H"}, {"frequency_cm-1": 3443, "symmetry": "B1u (∥ c)", "relative_intensity": 0, "raman_active": false, "kinetic_energy": "H 94%", "motion": "stretches N–H"}]}, "ground_state": {"method": "r²SCAN+rVV10", "program": "dft", "energy_above_hull_meV_per_atom": 0, "magnetic_order": "none"}, "notes_on_the_results": {"notes": ["The Born charges, as means over directions and each element's atoms, are 1.38 for Cs, 1.59 for C, −1.47 for N and 0.36 for H. A line's dipole needn't follow from the mean Born charges, since their principal values run from −0.10 to 2.47 for C, from −2.40 to −1.01 for N and from 0.04 to 1.07 for H.", "The polar mode at 45 cm⁻¹ is so soft that a small error in the forces would move it far."]}, "run_times": {"this_property": ["r²SCAN+rVV10 finite-difference Γ-point phonons with their ground state (36 atoms, 36 k-points): 2.3 min on 16 vCPUs (AMD EPYC).", "r²SCAN DFPT permittivity and Born charges with their ground state (36 atoms, 36 k-points, further k-points of its own for the field's response): 15 s on 16 vCPUs (AMD EPYC).", "Together these used 41 vCPU-minutes."]}}